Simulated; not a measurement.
{"formula": "BaCuNiF7", "space_group": "C2", "property": "a calculation that gave no result", "of": {"calculation": "a slab", "settings": {"faces": 3, "most_electrons": 3000, "hybrid_electrons": 1200, "states": true, "thickness": 12, "hybrid": true}, "face": "(2 0 1)", "cut": "1 of 2"}, "method": {"name": "a slab, for the crystal as relaxed in r²SCAN+U (U = 2.4 eV on Ni)", "program": "dft"}, "notes": ["The remaining notes are on the crystal's structure and ground state.", "r²SCAN+U can choose the wrong magnetic order, or give one to a crystal that really has none."], "caution": "Some of these results are doubtful; see the notes after them.", "structure": {"cell": {"a": 10.702, "b": 9.785, "c": 5.472, "beta": 117.38}, "sites": [["Ba", "2a", 0, 0, 0], ["Ba", "2b", 0, 0.3637, 0.5], ["Cu", "4c", 0.1863, 0.5707, 0.1291], ["Ni", "4c", 0.1894, 0.7933, 0.6322], ["F", "2a", 0, 0.4929, 0], ["F", "2b", 0, 0.8766, 0.5], ["F", "4c", 0.1243, 0.2244, 0.2594], ["F", "4c", 0.1261, 0.6337, 0.7671], ["F", "4c", 0.1312, 0.7286, 0.2496], ["F", "4c", 0.1352, 0.1375, 0.7649], ["F", "4c", 0.2443, 0.4722, 0.469], ["F", "4c", 0.2429, 0.4056, 0.0137]], "relaxed_in": "r²SCAN+U (U = 2.4 eV on Ni)", "starting_structure": "a guess, made by putting other elements into another crystal's structure, and relaxing or resizing it with learned potentials"}, "ground_state": {"method": "r²SCAN+U", "program": "dft", "energy_above_hull_meV_per_atom": 0, "magnetic_order": "antiferromagnetic"}, "notes_on_the_results": {"notes": ["Those differ slightly, which adds to the error of any difference between the runs, and can by itself fail a check.", "The slab of (2 0 1) gave no values. A run needed more time or memory than it was given.", "The remaining notes are on the crystal's structure and ground state.", "The crystal has moments on Cu, which has no U, and in our tests on such compounds the gap in r²SCAN+U was typically a third of HSE06's."]}, "run_times": {"this_calculation": ["The learned potential PET-OMat, first guess at the structure, which DFT may not use (40 atoms): 11 s on 4 vCPUs (AMD EPYC).", "The learned potential PET-OMat, screening and relaxations of candidate slabs, 5 runs: from 13 s (at most 96 atoms) to 9.0 min (at most 200 atoms, 10 faces) on 16 vCPUs (AMD EPYC), summing to 17 min.", "r²SCAN+U single point, 17 runs (spin-polarised): from 61 s (40 atoms, 72 k-points) to 24 min (240 atoms, 6 k-points, cell with vacuum) on 16 vCPUs (AMD EPYC), summing to 2.3 h.", "r²SCAN+U single point, 7 runs (spin-polarised, cell with vacuum): from 12 min (160 atoms, 18 k-points) to 41 min (240 atoms, 18 k-points) on 32 vCPUs, summing to 2.8 h.", "r²SCAN+U relaxation in a fixed cell, 2 runs (6 k-points, spin-polarised, cell with vacuum): 1.7 h (120 atoms, 9 steps) and 4.4 h (160 atoms, 12 steps) on 32 vCPUs.", "r²SCAN+U relaxation in a fixed cell, 5 runs (spin-polarised, cell with vacuum): from 9.6 min (120 atoms, 21 k-points, 5 steps) to 22 min (200 atoms, 12 k-points, 6 steps) on 32 vCPUs (AMD EPYC), summing to 73 min.", "r²SCAN+U relaxation in a fixed cell, 2 runs (80 atoms, spin-polarised, cell with vacuum): 2.8 min (10 k-points, 6 steps) and 4.9 min (21 k-points, 5 steps) on 16 vCPUs (AMD EPYC).", "r²SCAN+U single point with band energies, 2 runs (spin-polarised, cell with vacuum): 35 min (200 atoms, 24 k-points, bands at 14 k-points) and 37 min (240 atoms, 18 k-points, bands at 9 k-points) on 32 vCPUs (AMD EPYC).", "r²SCAN+U single point with band energies, 3 runs (spin-polarised): from 22 s (40 atoms, 16 k-points, bands at 1 k-point) to 20 min (120 atoms, 40 k-points, bands at 22 k-points, cell with vacuum) on 16 vCPUs (AMD EPYC), summing to 21 min.", "HSE06 single point with band energies (40 atoms, 16 k-points, bands at 1 k-point, spin-polarised): 90 s on 32 vCPUs (AMD EPYC).", "HSE06 single point (120 atoms, 4 k-points, spin-polarised, cell with vacuum): 25 min on 16 vCPUs (AMD EPYC).", "HSE06 single point (80 atoms, 8 k-points, spin-polarised, cell with vacuum): 15 min on 32 vCPUs (AMD EPYC).", "r²SCAN+U relaxation in a fixed cell, with its SCF unconverged, 2 runs (160 atoms, 6 k-points, spin-polarised, cell with vacuum): 87 min to 2.7 h each on 32 vCPUs (Intel Xeon).", "r²SCAN+U relaxation in a fixed cell, out of memory (160 atoms, 6 k-points, spin-polarised, cell with vacuum): 23 s on 32 vCPUs (AMD EPYC).", "Together these used 561 vCPU-hours."]}}